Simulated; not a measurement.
{"formula": "Cs2CoMnS4", "space_group": "Fddd", "property": "orbital make-up of the electronic states", "method": {"name": "r²SCAN+rVV10, with Löwdin's projections of the states", "program": "our DFT code", "known_error": "In our tests on 61 crystals, our DFT code and VASP agreed within 0.05 eV on a centre and 1 point on a share nine times in ten, but another choice of orbitals often changes a share by 10 to 60% of itself, and typically moves a centre by 0.1 eV, or by 0.3 for an early metal's d and 0.7 for a metal's p."}, "notes": ["Our DFT code projects the states on free atoms' orbitals, made orthogonal by Löwdin's method, and our own script averages over energy, so counts and shares are approximate.", "A shell's centre is the mean energy of the middle 80% of its filled states, over all its element's atoms, and its marks are the means around their 10% and 90% points. Its count includes its share of the bonds, so a formally empty shell has one too.", "Energies are from the valence-band top, and states are counted down to −12 eV, or −17 for Cs 5p and S 3p. A shell may have gaps between its marks, so its centre is a mean and needn't be a level. Weight in a distant band can pull a mark far out, and the centre too.", "The shares of the highest filled and the lowest empty state are means over any states that are degenerate with them. Those within 0.3 eV can differ, since a flatter band nearby can outweigh that state.", "The rest of the states lies in shells that aren't named, such as most elements' outer s, or in no orbital, as between the atoms. Most metals' empty p shells aren't projected on, so their neighbours' counts and shares take in part of that weight.", "The empty d shell of Cs isn't projected on, so the other atoms' shares take in part of that weight.", "These states are calculated without spin–orbit coupling, which would split Cs 5p.", "The remaining notes are on the crystal's structure and ground state.", "r²SCAN's large moments can open a gap in a chalcogenide or pnictide of Fe, Co or Ni that is really a metal, as FeSe is, though a real gap may also be over twice as wide.", "r²SCAN+rVV10 can choose the wrong magnetic order, or give one to a crystal that really has none."], "caution": "The crystal's structure or ground state is in some doubt; see the notes after the results.", "values": {"filled_shells": {"Cs 5p": {"electrons_per_atom": 6.0, "centre_eV": -8.56, "lower_mark_eV": -8.8, "upper_mark_eV": -8.2}, "Co 3d": {"electrons_per_atom": 7.3, "centre_eV": -3.88, "lower_mark_eV": -5.2, "upper_mark_eV": -1.4}, "Mn 3d": {"electrons_per_atom": 5.4, "centre_eV": -3.15, "lower_mark_eV": -4.6, "upper_mark_eV": -1.1}, "S 3p": {"electrons_per_atom": 4.9, "centre_eV": -3.05, "lower_mark_eV": -4.9, "upper_mark_eV": -1.0}}, "shares_within_0.3_eV_of_the_valence_band_top_percent": {"S 3p": 67, "Mn 3d": 21, "Co 3d": 9, "the rest": 3}, "shares_within_0.3_eV_of_the_conduction_band_bottom_percent": {"Co 3d": 65, "S 3p": 24, "Mn 3d": 7, "the rest": 4}, "shares_of_the_highest_filled_state_percent": {"S 3p": 70, "Mn 3d": 20, "Co 3d": 7, "the rest": 3}, "shares_of_the_lowest_empty_state_percent": {"Co 3d": 70, "S 3p": 14, "Mn 3d": 12, "the rest": 4}}, "structure": {"origin_choice": 2, "cell": {"a": 5.381, "b": 13.92, "c": 24.098}, "sites": [["Cs", "16g", 0.125, 0.125, 0.4474], ["Co", "8a", 0.125, 0.125, 0.125], ["Mn", "8b", 0.125, 0.125, 0.625], ["S", "32h", 0.1287, 0.2849, 0.9263]], "relaxed_in": "r²SCAN+rVV10", "starting_structure": "a calculated one from the Alexandria database"}, "ground_state": {"method": "r²SCAN+rVV10", "program": "our DFT code", "energy_above_hull_meV_per_atom": 5, "magnetic_order": "ferrimagnetic"}, "notes_on_the_results": {"notes": ["The highest energy at which Cs 5p holds most of the states is −8.33 eV, and the next band begins 2.50 eV above that.", "The remaining notes are on the crystal's structure and ground state.", "The crystal lies 5 meV per atom above another structure of this formula, one from our own calculations in space group Imm2."]}, "run_times": {"this_property": ["Our DFT code, r²SCAN+rVV10 single point with density of states (16 atoms, 6×6×6 k-mesh, 11×11×11 k-mesh for the density of states, spin-polarised): 3.9 min on 16 vCPUs (Intel Xeon)."]}}